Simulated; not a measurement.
{"formula": "BaPb5Te6", "space_group": "C2/m", "property": "electric field gradients and quadrupole couplings", "method": {"name": "r²SCAN+rVV10", "program": "dft", "known_error": "In our tests on 74 crystals, 83 quadrupole couplings of various elements lay typically 10% from the measured ones, and within 25% four times in five, though small ones can be far off."}, "notes": ["The gradients are for atoms at rest. Vzz is the tensor's principal value of largest size. A coupling is the size of eQVzz/h, for the isotope's tabulated quadrupole moment Q (Stone, IAEA, INDC(NDS)-0833, 2021). A site's number counts its element's sites in the structure's order.", "Spin–orbit coupling is left out, which can move the gradients at and beside Pb and Te. In our tests it moved some heavy elements' by next to nothing, and Bi's in Bi₂Se₃ by over half.", "We haven't compared a gradient at Pb1, Pb2 and Pb3 with measurement, so the known error doesn't cover it.", "The remaining notes are on the crystal's structure and ground state.", "Without spin–orbit coupling, the gap in r²SCAN+rVV10 of a compound of Pb, Bi or Po can be far wider than the real one, as it is in PbTe and Bi₂Te₃.", "With spin–orbit coupling a gap in r²SCAN+rVV10 is usually too narrow, so it needn't be nearer the real one than the gap without."], "values": {"sites": {"Ba": {"Vzz_1e21_V_per_m2": -0.73, "asymmetry": 0.35, "Vzz_axis": "at 19° to its shortest bond (to Te)", "isotope": "137Ba", "quadrupole_coupling_size_MHz": 4.15, "highest_NQR_line_MHz": 2.12}, "Pb1": {"Vzz_1e21_V_per_m2": -6.44, "asymmetry": 0.42}, "Pb2": {"Vzz_1e21_V_per_m2": 1.83, "asymmetry": 0.71}, "Pb3": {"Vzz_1e21_V_per_m2": 3.99, "asymmetry": 0.06}, "Te1": {"Vzz_1e21_V_per_m2": -12.8, "asymmetry": 0.08}, "Te2": {"Vzz_1e21_V_per_m2": -11.9, "asymmetry": 0.07}}}, "structure": {"cell": {"a": 8.082, "b": 13.959, "c": 8.054, "beta": 109.48}, "sites": [["Ba", "2a", 0, 0, 0], ["Pb", "2d", 0, 0.5, 0.5], ["Pb", "4g", 0, 0.334, 0], ["Pb", "4h", 0, 0.165, 0.5], ["Te", "4i", 0.262, 0, 0.7469], ["Te", "8j", 0.241, 0.3272, 0.7423]], "relaxed_in": "r²SCAN+rVV10", "starting_structure": "a calculated one from the Alexandria database"}, "ground_state": {"method": "r²SCAN+rVV10", "program": "dft", "energy_above_hull_meV_per_atom": 18, "magnetic_order": "none"}, "run_times": {"this_property": ["r²SCAN+rVV10 single point with electric field gradients (12 atoms, 96 k-points): 15 s on 16 vCPUs (Intel Xeon)."]}}